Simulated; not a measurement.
{"formula": "ZnGaAlO4", "space_group": "Imma", "property": "point defect", "of": {"defect": "N on O's site", "site": ["O", "8i", 0.2298, 0.25, 0.0176]}, "method": {"name": "HSE06 supercell at one k-point, with the atoms held where r²SCAN left them after a search in PBEsol, and corrected for its size", "program": "VASP 6.6.1, with our DFT code for the band gap and the permittivities, and pydefect 0.10.1 for the correction"}, "notes": ["Only the nearest neighbours are listed, so longer bonds may be left out.", "The remaining notes are on the crystal's structure and ground state.", "The gap in r²SCAN is typically 20 to 30% too narrow, by our tests."], "caution": "Some of these results are doubtful; see the notes after them.", "structure": {"cell": {"a": 5.76, "b": 5.835, "c": 8.22}, "sites": [["Zn", "4e", 0, 0.25, 0.6266], ["Ga", "4a", 0, 0, 0], ["Al", "4c", 0.25, 0.25, 0.25], ["O", "8h", 0, 0.0309, 0.2414], ["O", "8i", 0.2298, 0.25, 0.0176]], "relaxed_in": "r²SCAN", "starting_structure": "a calculated one from the Alexandria database"}, "values": {"host_band_gap_eV": 5.1, "stable_charges": [3, 2, 0, -1], "further_charges_may_be_stable": true, "transition_levels": [{"charges": "+3/+2", "above_valence_band_eV": 0.48, "below_conduction_band_eV": 4.62}, {"charges": "+2/0", "above_valence_band_eV": 1.15, "below_conduction_band_eV": 3.95}, {"charges": "0/-1", "above_valence_band_eV": 1.99, "below_conduction_band_eV": 3.11}]}, "ground_state": {"method": "r²SCAN", "program": "our DFT code", "energy_above_hull_meV_per_atom": 8, "magnetic_order": "none"}, "notes_on_the_results": {"notes": ["Charges from +3 to −1 were calculated, in a supercell of 84 atoms whose images lie 10.0 Å apart. There, at one mean-value k-point, away from Γ, VASP relaxed 21 defect structures with PBEsol, and then, with r²SCAN, the best at each charge that the defect held. A relaxation stops, often at its first step in the second functional, once it is predicted to gain under 4 meV more in the first or 8 meV in the second, and that gain is counted. One that runs out of steps may have up to 50 meV left. The size correction (after Kumagai and Oba) uses a static permittivity of 9.4 to 9.7 by axis. Of two sites it is on the one that is lowest at a charge of −1, by 0.18 eV in PBEsol. Its other charges were started only there, and on another site its levels may differ.", "VASP then ran HSE06 on five of the defect's structures and on the perfect cell, with the atoms held. Those are the states that were stable in r²SCAN or might become so, and the hybrid hasn't tested any other charge. The valence-band top is the perfect cell's highest level, moved by r²SCAN's step from its k-point to the true top, and the gap of 5.1 eV is HSE06's by our DFT code.", "As the Fermi level rises through the gap, the defect's charge goes from +3 to +2, then 0, then −1. (+3/+2) lies 0.48 eV above the valence-band top and 4.62 eV below the conduction-band bottom. (+2/0) lies 1.15 eV above the valence-band top and 3.95 eV below the conduction-band bottom. It takes more than one electron at once, but there the charge +1 lies 0.07 eV higher, so near that a negative U isn't shown. (0/−1) lies 1.99 eV above the valence-band top and 3.11 eV below the conduction-band bottom.", "Counting from the valence-band top, the study from r²SCAN's energies, in the same gap, has (+3/+2) at 0.29 eV; (+2/+1) at 0.79 eV; (+1/0) at 1.28 eV; (0/−1) at 2.18 eV.", "At a charge of −1, it has 1 Zn at 1.89 Å, 1 Al at 1.89 Å and 2 Ga at 1.90 Å, where O had 1 Al at 1.91 Å, 1 Zn at 1.96 Å and 2 Ga at 1.98 Å. At a charge of 0, with one unpaired electron and 61% of the atoms' spin on one N, it has 1 Zn at 1.90 Å, 1 Al at 1.93 Å and 2 Ga at 2.03 Å, where O had 1 Al at 1.91 Å, 1 Zn at 1.96 Å and 2 Ga at 1.98 Å. At a charge of +2, with one unpaired electron and 68% of the atoms' spin on one N, it has 1 O at 1.45 Å, 1 Al at 1.93 Å and 1 Zn at 1.99 Å, where O had 1 Al at 1.91 Å, 1 Zn at 1.96 Å and 2 Ga at 1.98 Å (of which 2 Ga are now 2.29 to 2.92 Å away), and lies 0.8 Å off the site. At a charge of +3, it has 2 O at 1.40 to 1.60 Å, 1 Al at 1.84 Å and 1 Ga at 2.14 Å, where O had 1 Al at 1.91 Å, 1 Zn at 1.96 Å and 2 Ga at 1.98 Å (of which 1 Zn is now 3.28 Å away and 1 Ga is now 3.20 Å away), and lies 1.5 Å off the site, and one Al atom has moved 0.8 Å away from the defect's site.", "At a charge of +2, HSE06 leaves a force of 0.9 eV/Å, net of any in the perfect cell, on an atom, so that state might gain up to some tenths of an eV by relaxing.", "In the study in r²SCAN, the last hole at a charge of +3 is bound hardly more deeply, if at all, than one that traps itself in the perfect crystal, which gains 0.31 eV with its self-interaction avoided. So it may belong or pass to the host, and that charge may not be stable. HSE06 often makes so wide a gap too narrow, by a few tenths of an eV or, in the widest, by over 2 eV, so levels may lie further from one edge or both than is given, and one just inside the true gap may be missed."], "on_the_method": {"known_error": "Only two deep acceptors' levels were checked, which were 0.06 and 0.13 eV deeper than measured."}}, "run_times": {"this_property": ["Our DFT code, r²SCAN single point (14 atoms, 4×4×4 k-mesh): 5 s on 4 vCPUs (Intel Xeon 6975P-C).", "Our DFT code, HSE06 single point with band energies (14 atoms, 48 k-points, bands at 2 k-points): 25 s on 16 vCPUs (Intel Xeon).", "Our DFT code, r²SCAN single point with band energies (14 atoms, 5×5×5 k-mesh, bands at 4 k-points): 9 s on 4 vCPUs (Intel Xeon 6975P-C).", "Our DFT code, r²SCAN DFPT Γ-point phonons, permittivity and Born charges with their ground state (14 atoms, 4×4×4 k-mesh, further k-points of its own for the field's response): 63 s on 4 vCPUs (Intel Xeon 6975P-C).", "pydefect, finite-size charge corrections, 27 runs: 2 to 4 s each on 4 vCPUs, summing to 90 s.", "Its runs, timed or not, include those on the perfect crystal, and the semilocal search for the defect's structures."]}}